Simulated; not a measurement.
{"formula": "RbLaSiTe4", "space_group": "P2_1/m", "property": "refractive index and optical absorption", "method": {"name": "r²SCAN+rVV10 by independent particles, moved to HSE06's gap, without excitons, local fields, phonons or spin–orbit coupling", "program": "dft", "known_error": "In our tests on 54 crystals with direct gaps over 1.2 eV, it missed the refractive index measured below the gap by 3% on average, while Abbe numbers were about a quarter too high, and absorption near the edge was often only half the measured."}, "notes": ["If p, d or f levels of Te form a band edge, spin–orbit coupling mixes them, which can brighten a weak or forbidden transition, though not one that parity forbids, and can shrink the spread between polarisations. r²SCAN+rVV10 misplaces the f levels of La, so the transitions from or to them are unreliable.", "The onsets share the error of HSE06's gap. In our tests on 150 semiconductors to which it gave 1 to 4 eV, HSE06 missed the measured gap by 0.3 eV on average, and was up to about 1 eV too narrow in ionic ones.", "Coordinates of k are in the reciprocal axes of the conventional cell.", "The remaining notes are on the crystal's structure and ground state.", "The gap in r²SCAN+rVV10 is typically 20 to 30% too narrow, by our tests.", "With spin–orbit coupling a gap in r²SCAN+rVV10 is usually too narrow, so it needn't be nearer the real one than the gap without."], "caution": "Some of these results are doubtful; see the notes after them.", "values": {"refractive_index_at_long_wavelengths": 2.6, "electronic_permittivity": 6.76, "refractive_index_at_589_nm": 2.95, "refractive_index_at_589_nm_by_polarisation": {"at 30° from c": 2.73, "at 12° from a": 3.01, "along b": 3.1}, "birefringence_at_long_wavelengths": 0.152, "birefringence_at_589_nm": 0.375, "abbe_number": null, "onset_of_direct_absorption_at_1_per_μm_eV": 2.08, "onset_above_band_gap_eV": 0.47, "onset_of_direct_absorption_at_10_per_μm_eV": 2.77, "direct_absorption_at_589_nm_per_μm": 1.1, "efficiency_of_an_ideal_solar_cell_0.5_μm_thick_by_direct_absorption_percent": 16.7}, "structure": {"cell": {"a": 7.274, "b": 7.53, "c": 9.866, "beta": 108.7}, "sites": [["Rb", "2e", 0.2492, 0.25, 0.0606], ["La", "2e", 0.2347, 0.25, 0.5549], ["Si", "2e", 0.7891, 0.25, 0.6825], ["Te", "2e", 0.5897, 0.25, 0.4228], ["Te", "2e", 0.5975, 0.25, 0.8508], ["Te", "4f", 0.0165, 0.5096, 0.7248]], "relaxed_in": "r²SCAN+rVV10", "starting_structure": "a calculated one from the Alexandria database"}, "ground_state": {"method": "r²SCAN+rVV10", "program": "dft", "energy_above_hull_meV_per_atom": 0, "magnetic_order": "none"}, "notes_on_the_results": {"notes": ["Every transition is moved up by 0.36 eV, which makes the least direct gap 1.77 eV, as in HSE06. The band gap in HSE06 is 1.61 eV, and without phonons nothing is absorbed between the two.", "The transition across r²SCAN+rVV10's least direct gap, at a point near k = (0.01, 0, −0.12), is weak: its Kane energy 2|p|²/m is 0.02 eV, as a mean over polarisations. The first transition at that point whose mean Kane energy is 1 eV or more lies 0.79 eV higher.", "Direct absorption that is under 1 per μm, but can still matter in a thick piece, begins at the least direct gap of 1.77 eV.", "Some polarisation reaches 1 per μm at 1.91 eV, and at 2.40 eV all of them do, a spread of 0.49 eV. The first polarisation lies along b and the last at 46° from c, 90° apart. In between, the strongest absorption falls back to 1.8 per μm, at 2.02 eV.", "Up to 9 eV, the mean ε₂, smoothed by 0.1 eV, has a peak of 12 at 5.5 eV.", "Light of 589 nm lies above the direct gap, so the index there is the real part of a complex one, which we haven't tested and which can change fast with the wavelength. The mean index rises by 0.2959 from 656 to 486 nm, for an Abbe number of 6.6, which doesn't count, since the crystal absorbs at or near those wavelengths.", "Sunlight (AM1.5G) offers 25.2 mA/cm² above the band gap of 1.61 eV, of which a film 500 nm thick on a mirror, with no reflection at its front, absorbs 14.0 by direct transitions. With only the radiative loss of a perfect absorber with that gap, a film's efficiency would be 16.7%.", "Spin–orbit coupling, which is left out, narrows the least direct gap by 0.17 eV, and may move the onsets by as much. The absorption at 589 nm could then be much stronger."]}, "run_times": {"this_property": ["HSE06 single point with band energies (14 atoms, 30 k-points, bands at 5 k-points): 19 s on 32 vCPUs (Intel Xeon).", "r²SCAN+rVV10 single point with independent-particle optics (14 atoms, 36 k-points, 199 bands, k·p interpolation between the k-points): 2.5 min on 4 vCPUs (Intel Xeon).", "r²SCAN+rVV10 single point with independent-particle optics (14 atoms, 36 k-points, 1 k-point for the optics, 49 empty bands): 59 s on 4 vCPUs (Intel Xeon).", "Together these used 24 vCPU-minutes."]}}